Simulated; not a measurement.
{"formula": "GaVO4", "space_group": "I-4", "property": "refractive index and optical absorption", "method": {"name": "r²SCAN by independent particles, moved to HSE06's gap, without excitons, local fields, phonons or spin–orbit coupling", "program": "dft", "known_error": "In our tests on 54 crystals with direct gaps over 1.2 eV, it missed the refractive index measured below the gap by 3% on average, while Abbe numbers were about a quarter too high, and absorption near the edge was often only half the measured."}, "notes": ["The onsets share the error of HSE06's gap. In our tests on 35 oxides of early transition metals to which it gave over 4 eV, HSE06's gap was always wider than the measured one, mostly an edge of absorption, by 1.0 eV on average.", "Coordinates of k are in the reciprocal axes of the conventional cell.", "The remaining notes are on the crystal's structure and ground state.", "In our tests on thirteen oxides of pentavalent V, the gap in r²SCAN was from 13% narrower than the measured one to 30% wider, and more often wider."], "structure": {"cell": {"a": 5.391, "c": 8.034}, "sites": [["Ga", "2a", 0, 0, 0], ["V", "2c", 0, 0.5, 0.25], ["O", "8g", 0.0981, 0.2597, 0.1292]], "relaxed_in": "r²SCAN", "starting_structure": "a calculated one, made by putting other elements into a structure from the Materials Project or the Crystallography Open Database and relaxing it with the learned potential PET-OMat"}, "values": {"refractive_index_at_long_wavelengths": 1.7, "electronic_permittivity": 2.9, "refractive_index_at_589_nm": 1.74, "birefringence_at_long_wavelengths": 0.006, "birefringence_at_589_nm": 0.008, "abbe_number": 25, "onset_of_direct_absorption_at_1_per_μm_eV": 5.27, "onset_above_band_gap_eV": 0.26, "onset_of_direct_absorption_at_10_per_μm_eV": 5.32, "direct_absorption_at_589_nm_per_μm": 0, "efficiency_of_an_ideal_solar_cell_0.5_μm_thick_by_direct_absorption_percent": 0.0}, "ground_state": {"method": "r²SCAN", "program": "dft", "energy_above_hull_meV_per_atom": 37, "magnetic_order": "none"}, "notes_on_the_results": {"notes": ["Every transition is moved up by 1.25 eV, which makes the least direct gap 5.27 eV, as in HSE06. The band gap in HSE06 is 5.01 eV, and without phonons nothing is absorbed between the two.", "The transition across r²SCAN's least direct gap, at a point near k = (0.11, 0.14, 0.99), is weak: its Kane energy 2|p|²/m is 0.21 eV, as a mean over polarisations (0.17 across c and 0.27 along c). The first transition at that point whose mean Kane energy is 1 eV or more lies 1.98 eV higher. But absorption is strong just above that gap, so the transition across the least direct gap doesn't describe the edge.", "Up to 12 eV, the mean ε₂, smoothed, has 6 peaks, of which the lowest in energy and the most prominent are 5.9 at 5.8 eV, 5.6 at 7.3 eV, 3.1 at 8.7 eV and 3.3 at 10.1 eV.", "The remaining notes are on the crystal's structure and ground state.", "The crystal lies 37 meV per atom above another structure of this formula, one built by analogy with a form of InVO₄, in space group Cmcm."]}, "run_times": {"this_property": ["HSE06 single point with band energies (6 atoms, 4×4×4 k-mesh, bands at 1 k-point): 12 s on 16 vCPUs (AMD EPYC).", "r²SCAN single point with independent-particle optics, 2 runs (6 atoms, 144 k-points): 9 s (1 k-point for the optics, 18 empty bands) and 45 s (29 empty bands) on 4 vCPUs (AMD EPYC).", "Together these used 6.8 vCPU-minutes."]}}